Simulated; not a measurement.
{"formula": "In7Ga4", "space_group": "P-6m2", "property": "relaxed structure and formation energy", "method": {"name": "r²SCAN", "program": "dft", "known_error": "On alloys and other crystals with few anions or none in our tests, it missed measured formation enthalpies by 0.05 eV per atom and volumes by 1.5% on average. Its competing phases and elements may have used any of our builds. Put on one zero, their energies agreed within 0.13 meV per atom in nine of ten, but about one magnetic run in fifty ended in another state."}, "notes": ["A learned potential took the relaxation's first steps, and DFT finished it. No distortion of lower symmetry was looked for, except any that an order of spins or orbitals brings, so the crystal may be unstable against one.", "The hull is built from a list of measured and predicted phases of these elements, in the same method. Most of those were relaxed by a learned potential and then loosely by DFT, which in a few left the potential's cell as it was.", "The states at the Fermi level are averaged over about 0.1 eV.", "A label such as In1 counts that element's sites, in the structure's order.", "The formation energy is relative to tetragonal In and α-Ga."], "values": {"formation_energy_eV_per_atom": 0.064, "energy_above_hull_meV_per_atom": 76, "cohesive_energy_eV_per_atom": 2.5, "band_gap_eV": 0.0, "states_at_fermi_level_per_eV_per_atom": 0.4, "unenhanced_sommerfeld_coefficient_mJ_per_K2_per_mol_of_atoms": 0.94, "density_g_per_cm3": 6.78, "volume_Å3_per_atom": 24.09, "magnetic_order": "none", "dimensions_of_bonding": 3, "is_polar": false, "nearest_neighbours_Å": {"In–Ga": 2.8, "In–In": 3.36}, "neighbours": {"In1": "6 In at 3.37 Å", "In2": "5 Ga (1 at 2.80 and 4 at 2.89 Å) and 6 In (4 at 3.36 and 2 at 3.57 Å)", "In3": "4 Ga (2 at 2.88 and 2 at 3.13 Å) and 6 In (4 at 3.36 and 2 at 3.37 Å)", "Ga1": "9 In (3 at 2.80 and 6 at 3.13 Å) [tricapped trigonal prism]", "Ga2": "6 In (2 at 2.88 and 4 at 2.89 Å) and 2 Ga at 3.05 Å"}, "lowest_mixture_of_other_formulas": [{"formula": "In", "space_group": "Cmce", "share_of_atoms": 0.636, "formation_energy_eV_per_atom": -0.019, "lies_below_the_elements_reference": true, "structure_is_by_analogy": true}, {"formula": "Ga", "share_of_atoms": 0.364}], "energy_above_that_mixture_meV_per_atom": 76}, "structure": {"cell": {"a": 8.427, "c": 4.309}, "sites": [["In", "1a", 0, 0, 0], ["In", "3j", 0.5253, 0.4747, 0], ["In", "3k", 0.1775, 0.8225, 0.5], ["Ga", "1c", "1/3", "2/3", 0], ["Ga", "3k", 0.7873, 0.2127, 0.5]], "relaxed_in": "r²SCAN", "before_relaxation": {"source": "a calculated one from the Alexandria database", "space_group": "P-6m2", "cell": {"a": 8.481, "c": 4.471}, "sites": [["In", "1a", 0, 0, 0], ["In", "3j", 0.5289, 0.4711, 0], ["In", "3k", 0.1863, 0.8137, 0.5], ["Ga", "1c", "1/3", "2/3", 0], ["Ga", "3k", 0.7869, 0.2131, 0.5]]}}, "notes_on_the_results": {"notes": ["Another structure of this formula, one from OQMD in space group C2/m, lies 9 meV per atom above the crystal.", "No moments survive from a start with parallel spins."]}, "run_times": {"relaxation_and_ground_state": ["The learned potential PET-MAD, first guess at the structure, which DFT may not use (11 atoms): 15 s on 4 vCPUs (AMD EPYC).", "r²SCAN single point, 3 runs (11 atoms): from 11 s (200 k-points, light settings) to 24 s (200 k-points, spin-polarised, light settings) on 4 vCPUs (AMD EPYC), summing to 52 s.", "r²SCAN relaxation, 2 runs (11 atoms): 10 s (225 k-points, 5 steps) and 15 s (432 k-points, 4 steps) on 16 vCPUs (AMD EPYC).", "r²SCAN single point with band energies (11 atoms, 225 k-points, bands at 98 k-points): 13 s on 16 vCPUs (AMD EPYC).", "Together these used 15 vCPU-minutes."]}}